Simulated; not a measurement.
{"formula": "LiGdTe2", "space_group": "R-3m", "property": "relaxed structure and formation energy", "method": {"name": "r²SCAN+rVV10", "program": "dft"}, "notes": ["A learned potential took the relaxation's first steps, and DFT finished it. No distortion of lower symmetry was looked for, except any that an order of spins or orbitals brings, so the crystal may be unstable against one.", "The values with spin–orbit coupling rest on a further run, with no atom moved and the spins started along c. All the others leave it out.", "The hull is built from a list of measured and predicted phases of these elements, in the same method. Most of those were relaxed by a learned potential and then loosely by DFT, which in a few left the potential's cell as it was.", "The formation energy is relative to bcc Li, ferromagnetic hcp Gd and trigonal Te.", "Our list of phases has no other structure of this formula, so none was compared.", "Its gap is called direct or indirect in the zone of the magnetic cell, which is twice as large as the crystal's primitive cell and folds its bands.", "The gap in r²SCAN+rVV10 is typically 20 to 30% too narrow, by our tests.", "With spin–orbit coupling a gap in r²SCAN+rVV10 is usually too narrow, so it needn't be nearer the real one than the gap without.", "r²SCAN+rVV10 can choose the wrong magnetic order, or give one to a crystal that really has none."], "structure": {"cell": {"a": 4.359, "c": 21.055}, "sites": [["Li", "3a", 0, 0, 0], ["Gd", "3b", 0, 0, 0.5], ["Te", "6c", 0, 0, 0.2524]], "relaxed_in": "r²SCAN+rVV10", "before_relaxation": {"source": "a calculated one, made by putting other elements into a structure from the Materials Project or the Crystallography Open Database and relaxing it with the learned potential PET-OMat", "space_group": "R-3m", "cell": {"a": 4.392, "c": 21.177}, "sites": [["Li", "3a", 0, 0, 0], ["Gd", "3b", 0, 0, 0.5], ["Te", "6c", 0, 0, 0.2518]]}}, "values": {"formation_energy_eV_per_atom": -1.502, "energy_above_hull_meV_per_atom": 0, "cohesive_energy_eV_per_atom": 4.23, "band_gap_eV": 1.24, "gap_is_direct": false, "least_direct_gap_eV": 1.51, "density_g_per_cm3": 6.03, "volume_Å3_per_atom": 28.87, "magnetic_order": "antiferromagnetic", "kind_of_order_is_decided_in_this_method": true, "net_moment_μB_per_formula_unit": 0.0, "formation_energy_with_spin_orbit_eV_per_atom": -1.496, "band_gap_with_spin_orbit_eV": 0.99, "dimensions_of_bonding": 3, "is_polar": false, "nearest_neighbours_Å": {"Li–Te": 3.04, "Gd–Te": 3.1}, "neighbours": {"Li": "6 Te at 3.04 Å [LiTe₆ octahedron]", "Gd": "6 Te at 3.10 Å [GdTe₆ octahedron]", "Te": "3 Li at 3.04 Å and 3 Gd at 3.10 Å"}, "lowest_mixture_of_other_formulas": [{"formula": "Gd2Te3", "space_group": "Pnma", "share_of_atoms": 0.625, "formation_energy_eV_per_atom": -1.648, "structure_is_from": "the Materials Project"}, {"formula": "Li2Te", "space_group": "Fm-3m", "share_of_atoms": 0.375, "formation_energy_eV_per_atom": -1.178, "structure_is_from": "the Materials Project"}], "energy_above_that_mixture_meV_per_atom": -31}, "notes_on_the_results": {"notes": ["Through its 6 Te, Li shares edges with 6 Li and 6 Gd, and corners with 6 Gd. Through its 6 Te, Gd shares edges with 6 Li and 6 Gd, and corners with 6 Li.", "The relaxed crystal is itself among the listed phases, one built by analogy with a form of KGdTe₂."], "on_the_method": {"known_error": "On compounds with a large volume per atom in our tests, it missed measured formation enthalpies by 0.06 eV per atom and volumes by 1.7% on average. Its competing phases and elements may have used any of our builds. Put on one zero, their energies agreed within 0.13 meV per atom in nine of ten, but about one magnetic run in fifty ended in another state."}}, "run_times": {"relaxation_and_ground_state": ["r²SCAN+rVV10 single point, 8 runs (spin-polarised): from 4 s (4 atoms, 108 k-points) to 51 s (8 atoms, 196 k-points) on 4 vCPUs, summing to 2.1 min.", "r²SCAN+rVV10 relaxation (4 atoms, 196 k-points, spin-polarised, 5 steps): 25 s on 4 vCPUs (AMD EPYC).", "r²SCAN+rVV10 single point with band energies (8 atoms, 196 k-points, bands at 97 k-points, spin-polarised): 16 s on 16 vCPUs (AMD EPYC).", "r²SCAN+rVV10 single point with band energies, 3 runs (8 atoms, spin-polarised): from 14 s (36 k-points, bands at 12 k-points) to 34 s (196 k-points, bands at 15 k-points) on 4 vCPUs, summing to 67 s.", "r²SCAN+rVV10+SOC single point with band energies (8 atoms, 36 k-points, bands at 12 k-points): 21 s on 4 vCPUs (AMD EPYC 9R45).", "r²SCAN+rVV10+SOC single point with band energies (8 atoms, 36 k-points, with a search for the band edges over many further k-points): 10 s on 16 vCPUs (AMD EPYC).", "Together these used 23 vCPU-minutes."]}}